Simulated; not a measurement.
{"formula": "C18H12N2NiS2", "space_group": "P2_1/c", "property": "Bader charges", "method": {"name": "r²SCAN+rVV10, with Bader's analysis of the density", "program": "our DFT code", "known_error": "In our tests on over 100 crystals, our DFT code's and VASP's mean charges of an element differed by 0.01 e in the median, and by about 0.3 e at most, in perchlorates, where our DFT code's match a calculation with all the electrons."}, "notes": ["Sites are numbered by element in the order of the structure's list, and are given only where an element's atoms differ by 0.05 e or more.", "A Bader charge is not an oxidation state: in a salt it's usually smaller, and in an alloy it also counts how the atoms share the space.", "Our own script averages the atoms' charges, and gives any maximum of the density on a bond between two like atoms of a non-metal or metalloid to those atoms.", "The remaining notes are on the crystal's structure and ground state.", "Without a U, the gap in r²SCAN+rVV10 of a compound with moments on an open d shell can be several times too narrow.", "r²SCAN+rVV10 can choose the wrong magnetic order, or give one to a crystal that really has none."], "caution": "The crystal's structure or ground state is in some doubt; see the notes after the results.", "values": {"mean_charges_e": {"N": -1.32, "H": 0.06, "Ni": 0.98, "C": 0.08, "S": -0.29}, "charges_of_unlike_sites_e": {"H1": 0.1, "H2": 0.05, "H3": 0.08, "H4": 0.05, "H5": 0.05, "H6": 0.04, "C1": -0.03, "C2": 0.56, "C3": -0.03, "C4": 0.01, "C5": 0.49, "C6": -0.03, "C7": -0.16, "C8": -0.02, "C9": -0.04}, "mean_basin_volumes_Å3": {"N": 11.5, "H": 6.5, "Ni": 10.2, "C": 9.9, "S": 23.6}}, "structure": {"cell": {"a": 3.617, "b": 14.751, "c": 12.673, "beta": 91.78}, "sites": [["N", "4e", 0.0721, 0.1143, 0.0892], ["H", "4e", 0.0266, 0.1875, 0.7897], ["H", "4e", 0.21, 0.6693, 0.8962], ["H", "4e", 0.1911, 0.6977, 0.5176], ["H", "4e", 0.3321, 0.2131, 0.4254], ["H", "4e", 0.3007, 0.0522, 0.6643], ["H", "4e", 0.3658, 0.5664, 0.029], ["Ni", "2a", 0, 0, 0], ["C", "4e", 0.0433, 0.2425, 0.7332], ["C", "4e", 0.0737, 0.6936, 0.4379], ["C", "4e", 0.0865, 0.7323, 0.869], ["C", "4e", 0.2066, 0.1745, 0.2645], ["C", "4e", 0.2271, 0.1042, 0.1879], ["C", "4e", 0.3522, 0.1594, 0.3675], ["C", "4e", 0.4149, 0.0216, 0.2134], ["C", "4e", 0.4468, 0.51, 0.1842], ["C", "4e", 0.482, 0.5781, 0.1077], ["S", "4e", 0.4815, 0.5579, 0.6141]], "relaxed_in": "r²SCAN+rVV10", "starting_structure": "a measured one from the Crystallography Open Database"}, "ground_state": {"method": "r²SCAN+rVV10", "program": "our DFT code", "energy_above_hull_meV_per_atom": 180, "magnetic_order": "ferromagnetic", "kind_of_order_is_decided_in_this_method": false}, "notes_on_the_results": {"notes": ["The remaining notes are on the crystal's structure and ground state.", "Its volume ends 5% smaller than in the measured structure from which it began. The calculation leaves out thermal and zero-point expansion.", "The magnetic order is undecided, since the lowest states are too close to rank with confidence.", "The gap depends on the order: in r²SCAN+rVV10 and on the same k-points, another state, with opposed spins and no net moment, has a gap that is 0.08 eV wider."]}, "run_times": {"this_property": ["Our DFT code, r²SCAN+rVV10 single point with Bader charges (70 atoms, 64 k-points, spin-polarised): 2.0 min on 16 vCPUs (AMD EPYC)."]}}